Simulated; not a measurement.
{"formula": "CsYbInTe3", "space_group": "Cmcm", "property": "electric field gradients and quadrupole couplings", "method": {"name": "r²SCAN+rVV10", "program": "dft", "known_error": "In our tests on 74 crystals, none a known magnet or with a U, 83 quadrupole couplings lay typically 10% from the measured ones, but small ones can be far off, and in four salts with nearly degenerate d orbitals Fe's Mössbauer splittings were mostly 1.6 to 3 times too large."}, "notes": ["The gradients are for atoms at rest. Vzz is the tensor's principal value of largest size. A coupling is the size of eQVzz/h, for the isotope's tabulated quadrupole moment Q (Stone, IAEA, INDC(NDS)-0833, 2021). A site's number counts its element's sites in the structure's order.", "Spin–orbit coupling is left out, which can move the gradients at and beside Yb, In and Te. In our tests it moved some heavy elements' by next to nothing, and Bi's in Bi₂Se₃ by over half.", "The gradients are those of the magnetic state, whose order, uneven filling of the orbitals or slight distortion can give a site a gradient or an asymmetry that the structure's symmetry forbids. Where it makes a site's atoms differ, the largest is given. An NQR line leaves out the hyperfine field of that order, which would split it.", "The remaining notes are on the crystal's structure and ground state.", "r²SCAN binds trivalent Yb too weakly, by about 0.6 eV for each Yb atom beyond its usual error, and divalent YbCl₂ by 0.4, in our tests against measurement."], "caution": "Some of these results are doubtful; see the notes after them.", "structure": {"cell": {"a": 4.6, "b": 16.79, "c": 11.892}, "sites": [["Cs", "4c", 0, 0.2518, 0.25], ["Yb", "4a", 0, 0, 0], ["In", "4c", 0, 0.5388, 0.25], ["Te", "4c", 0, 0.9357, 0.25], ["Te", "8f", 0, 0.3747, 0.5519]], "relaxed_in": "r²SCAN+rVV10", "starting_structure": "a calculated one from the Open Quantum Materials Database"}, "values": {"sites": {"Cs": {"Vzz_1e21_V_per_m2": 1.84, "asymmetry": 0.95, "isotope": "133Cs", "quadrupole_coupling_size_MHz": 0.153, "highest_NQR_line_MHz": 0.03}, "Yb": {"Vzz_1e21_V_per_m2": null}, "In": {"Vzz_1e21_V_per_m2": -8.03, "asymmetry": 0.75, "Vzz_axis": "along c", "isotope": "115In", "quadrupole_coupling_size_MHz": 150, "highest_NQR_line_MHz": 23.8}, "Te1": {"Vzz_1e21_V_per_m2": 29.0, "asymmetry": 0.93}, "Te2": {"Vzz_1e21_V_per_m2": 40.5, "asymmetry": 0.06}}}, "ground_state": {"method": "r²SCAN+rVV10", "program": "dft", "energy_above_hull_meV_per_atom": 25, "magnetic_order": "ferromagnetic", "kind_of_order_is_decided_in_this_method": false}, "notes_on_the_results": {"notes": ["In 10²¹ V/m², Vzz comes out as +3.22 (asymmetry 0.31) at Yb. That isn't given as a value, since the f shell may be partly filled, and this calculation can't be relied on for which of its orbitals are filled.", "By Löwdin's projections, In's p orbital along the axis of Vzz holds 0.64 electrons, and the two across it 0.57 each on average. These counts move charge from anions to cations, so they compare only between sites with like neighbours, and to about 0.03 electron. In our tests an imbalance of under 0.2 electron followed the gradient poorly.", "At Cs, Te1 and Te2, a coarser mesh of k-points may change the gradient by up to a quarter, or by 0.04 × 10²¹ V/m² where it is small.", "Where the asymmetry is near 1, Vzz's sign and axis say little.", "The remaining notes are on the crystal's structure and ground state.", "The magnetic order is undecided, since no order with opposed spins was tried. DFT often gives a metal weak moments that the real one lacks, so this one's may not be real.", "r²SCAN puts ytterbium's filled 4f states too high, which often closes a gap, and then makes its magnetic order unreliable. In that functional the crystal's electrons nearly fill whole bands, so the real one may well be a semiconductor.", "Spin–orbit coupling takes the ground state's density of states at the Fermi level from 0.56 to 2.17 per eV per atom. So large a change may come from a sharp peak, and is then unreliable.", "Its moment on Yb probably comes from its 4f states lying too high, since divalent Yb has none."]}, "run_times": {"this_property": ["r²SCAN+rVV10 single point with electric field gradients, 2 runs (12 atoms, spin-polarised): 3.3 min (432 k-points) and 4.1 min (270 k-points) on 16 vCPUs (Intel Xeon).", "r²SCAN+rVV10 single point (12 atoms, 270 k-points, spin-polarised): 5.2 min on 16 vCPUs (Intel Xeon).", "Together these used 3.4 vCPU-hours."]}}